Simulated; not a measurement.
{"formula": "HgZn2Se3", "space_group": "Cc", "property": "point defect", "of": {"defect": "Se on Zn's site", "site": ["Zn", "4a", 0.0025, 0.417, 0.0037]}, "method": {"name": "HSE06 supercell at one k-point, with the atoms held where r²SCAN+rVV10 left them after a search in PBEsol, and corrected for its size", "program": "VASP 6.6.1, with our DFT code for the band gap and the permittivities, and pydefect 0.10.1 for the correction", "known_error": "This sort of defect wasn't checked systematically, but donors' levels deeper than 0.1 eV were 0.3 eV from measured ones on average, and anion vacancies' 0.5 eV."}, "notes": ["Charges from +4 to −2 were calculated, in a supercell of 48 atoms whose images lie 10.8 Å apart. There, at one mean-value k-point, away from Γ, VASP relaxed 28 defect structures with PBEsol, and then, with r²SCAN+rVV10, the best at each charge that the defect held. A relaxation stops, often at its first step in the second functional, once it is predicted to gain under 4 meV more in the first or 8 meV in the second, and that gain is counted. One that runs out of steps may have up to 50 meV left. The size correction (after Kumagai and Oba) uses a static permittivity of 12.6 to 13.4 by axis. Of two sites it is on the one that is lowest at a charge of +4, by 0.04 eV in PBEsol. Its other charges were started only there, and on another site its levels may differ.", "Only the nearest neighbours are listed, so longer bonds may be left out.", "The remaining notes are on the crystal's structure and ground state.", "Without spin–orbit coupling, a narrow gap in r²SCAN+rVV10 of a compound of Sb, Te, Hg or Tl can be too wide as well as too narrow.", "With spin–orbit coupling a gap in r²SCAN+rVV10 is usually too narrow, so it needn't be nearer the real one than the gap without."], "caution": "Some of these results are doubtful; see the notes after them.", "values": {"host_band_gap_eV": 1.44, "stable_charges": [2, 1, 0], "transition_levels": [{"charges": "+2/+1", "above_valence_band_eV": 0.21, "below_conduction_band_eV": 1.23}, {"charges": "+1/0", "above_valence_band_eV": 0.51, "below_conduction_band_eV": 0.93}]}, "structure": {"cell": {"a": 7.094, "b": 12.335, "c": 7.073, "beta": 109.09}, "sites": [["Hg", "4a", 0, 0.0873, 0], ["Zn", "4a", 0.0025, 0.417, 0.0037], ["Zn", "4a", 0.0034, 0.2545, 0.5056], ["Se", "4a", 0.1055, 0.4184, 0.3698], ["Se", "4a", 0.1379, 0.2629, 0.8726], ["Se", "4a", 0.1405, 0.0947, 0.3961]], "relaxed_in": "r²SCAN+rVV10", "starting_structure": "a calculated one from the Alexandria database"}, "ground_state": {"method": "r²SCAN+rVV10", "program": "our DFT code", "energy_above_hull_meV_per_atom": 15, "magnetic_order": "none"}, "notes_on_the_results": {"notes": ["VASP then ran HSE06 on five of the defect's structures and on the perfect cell, with the atoms held. Those are the states that were stable in r²SCAN or might become so, and the hybrid hasn't tested any other charge. The valence-band top is the perfect cell's highest level, moved by r²SCAN's step from its k-point to the true top, and the gap of 1.4 eV is HSE06's by our DFT code. These values leave out spin–orbit coupling, which narrows the ground state's gap by 0.11 eV.", "As the Fermi level rises through the gap, the defect's charge goes from +2 to +1, then 0. (+2/+1) lies 0.21 eV above the valence-band top and 1.23 eV below the conduction-band bottom. (+1/0) lies 0.51 eV above the valence-band top and 0.93 eV below the conduction-band bottom. No negative state was found to be stable in the gap (though the crossing (0/−2) lies only 0.03 eV inside the conduction band).", "Counting from the valence-band top, the study from r²SCAN+rVV10's energies, in the same gap, has (+2/+1) at 0.18 eV; (+1/0) at 0.53 eV; (0/−2) at 1.32 eV.", "At a charge of +2, it has 4 Se at 2.48 to 2.68 Å, where Zn had 4 Se at 2.44 Å. At a charge of +1, with one unpaired electron and 81% of the atoms' spin on two Se, it has 3 Se at 2.46 to 2.64 Å, where Zn had 4 Se at 2.44 Å (of which 1 Se is now 3.03 Å away), and lies 0.6 Å off the site. At a charge of 0, it has 3 Se at 2.46 to 2.66 Å, where Zn had 4 Se at 2.44 Å (of which 1 Se is now 3.31 Å away), and lies 0.9 Å off the site.", "That near the valence-band top, and at so high a charge, (+2/+1) may not lie in the gap at all, given the error of the correction for the cell's size."]}, "run_times": {"this_property": ["Our DFT code, r²SCAN single point, 2 runs (12 atoms): 14 s (36 k-points) and 34 s (135 k-points) on 4 vCPUs (AMD EPYC).", "Our DFT code, r²SCAN single point with band energies (12 atoms, 100 k-points, bands at 150 k-points): 22 s on 16 vCPUs (AMD EPYC).", "Our DFT code, r²SCAN single point with band energies, 2 runs (12 atoms): 22 s (4×4×4 k-mesh, bands at 4 k-points) and 26 s (100 k-points, bands at 5 k-points) on 4 vCPUs (AMD EPYC).", "Our DFT code, HSE06 single point (12 atoms, 4×4×4 k-mesh): 2.6 min on 16 vCPUs (AMD EPYC).", "Our DFT code, r²SCAN DFPT Γ-point phonons, permittivity and Born charges with their ground state (12 atoms, 100 k-points, further k-points of its own for the field's response): 3.1 min on 16 vCPUs (AMD EPYC).", "pydefect, finite-size charge corrections, 30 runs: 2 to 3 s each on 4 vCPUs, summing to 72 s.", "Its runs, timed or not, include those on the perfect crystal, and the semilocal search for the defect's structures."]}}